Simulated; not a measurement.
{"formula": "Hg3HfSe2Cl6", "space_group": "P2_1/c", "property": "effective masses", "method": {"name": "r²SCAN+rVV10 without spin–orbit coupling or phonons, as the bare bands' conductivity masses, averaged over each edge's carriers at 300 K", "program": "The DFT code and BoltzTraP2 26.3.1", "known_error": "In our tests against HSE06 with spin–orbit coupling, r²SCAN's mean masses were 8% off for the electrons of 12 semiconductors and 13% off for the holes of nine, which were mostly too light."}, "notes": ["The layers lie in the bc plane.", "A carrier's mass is the harmonic mean over directions.", "The distance to the next band is the least at one k-point, among the states within 0.1 eV of the edge.", "Coordinates of k are in the reciprocal axes of the conventional cell.", "The remaining notes are on the crystal's structure and ground state.", "The gap of a halide in r²SCAN+rVV10 is typically 25 to 35% too narrow, by our tests."], "caution": "Some of these results are doubtful; see the notes after them.", "structure": {"cell": {"a": 6.525, "b": 7.512, "c": 13.135, "beta": 92.38}, "sites": [["Hg", "2a", 0, 0, 0], ["Hg", "4e", 0.0027, 0.1978, 0.2644], ["Hf", "2d", 0.5, 0, 0.5], ["Se", "4e", 0.1891, 0.539, 0.67], ["Cl", "4e", 0.1804, 0.6462, 0.9417], ["Cl", "4e", 0.3515, 0.0572, 0.6653], ["Cl", "4e", 0.3646, 0.2175, 0.9319]], "relaxed_in": "r²SCAN+rVV10", "starting_structure": "a measured one from the Crystallography Open Database"}, "values": {"electron_mass_mₑ": 0.96, "electron_masses_by_direction_mₑ": {"along b": 0.83, "at 2° from c": 0.91, "at 2° from the normal to the bc plane": 1.2}, "electron_mass_within_layers_mₑ": 0.86, "electron_density_of_states_mass_mₑ": 1.5, "effective_density_of_conduction_states_at_300_K_per_cm3": 4.5e+19, "conduction_bottom_at": "Γ", "distance_to_the_next_conduction_band_eV": 0.0, "hole_mass_mₑ": 2.6, "hole_masses_by_direction_mₑ": {"at 7° from a": 1.3, "along b": 4.2, "at 7° from the normal to the ab plane": 8.4}, "hole_mass_within_layers_mₑ": 5.3, "hole_density_of_states_mass_mₑ": 3.9, "effective_density_of_valence_states_at_300_K_per_cm3": 1.9e+20, "valence_top_at": "near k = (0.09, 0, 0.47)", "distance_to_the_next_valence_band_eV": 0.0}, "ground_state": {"method": "r²SCAN+rVV10", "program": "dft", "energy_above_hull_meV_per_atom": 0, "magnetic_order": "none"}, "notes_on_the_results": {"notes": ["A check of the slopes at some points suggests that the interpolation makes the holes about 10% too heavy."]}, "run_times": {"this_property": ["r²SCAN+rVV10 single point with band energies, 6 runs (24 atoms, 18 k-points): from 12 s (bands at 12 k-points) to 87 s (bands at 259 k-points) on 16 vCPUs (AMD EPYC), summing to 5.5 min.", "r²SCAN+rVV10 single point with band energies (24 atoms, 18 k-points, bands at 1 k-point): 25 s on 4 vCPUs (AMD EPYC).", "BoltzTraP2, band interpolation and Boltzmann transport (24 atoms, 13 bands, 489 irreducible k-points): 19 s on 4 vCPUs (AMD EPYC).", "Together these used 90 vCPU-minutes."]}}